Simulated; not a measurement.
{"formula": "CoPd2", "space_group": "Immm", "property": "magnetic moments under pressure", "method": {"name": "r²SCAN, from cells of slightly less and more volume with the shape and atoms relaxed, at 0 K", "program": "dft", "known_error": "In our tests of r²SCAN on three strongly magnetic metals, the net moment's fall with pressure was within 12% of the measured one in two of them, but three times too small in YFe₂, and in 29 crystals whose d ln m/d ln V was 1 or more, another meta-GGA found no magnetic order in half, and typically differed by a factor of two in the rest."}, "notes": ["The remaining notes are on the crystal's structure and ground state.", "r²SCAN puts the magnetic metals Cr, Fe and Co too low in energy beside many of their compounds, so one that has been made can seem unstable, most of all where that element is among its competing phases.", "r²SCAN can give a metal moments that are too large, or that the real one lacks, and can choose the wrong order."], "caution": "The crystal's structure or ground state is in some doubt; see the notes after the results.", "values": {"log_moment_slope_with_log_volume": -0.04, "hydrostatic_bulk_modulus_GPa": 173}, "structure": {"cell": {"a": 2.7, "b": 3.754, "c": 8.209}, "sites": [["Co", "2a", 0, 0, 0], ["Pd", "4i", 0, 0, 0.3388]], "relaxed_in": "r²SCAN", "starting_structure": "a calculated one, made by putting other elements into a structure from the Materials Project or the Crystallography Open Database and relaxing it with the learned potential PET-OMat"}, "ground_state": {"method": "r²SCAN", "program": "dft", "energy_above_hull_meV_per_atom": 32, "magnetic_order": "ferromagnetic"}, "notes_on_the_results": {"notes": ["With 2% less and more volume (steps of 0.02 in ln V), and the shape and atoms relaxed, in the same magnetic order, the pressure changes by +3.65 and −3.28 GPa, which is a bulk modulus of 173 GPa. Each 1% of volume changes a by 0.32%, b by 0.30% and c by 0.37%.", "The integral of the spin density's size, which is 1.03 μB per atom, changes by +0.08% when squeezed and by −0.09% when stretched, so d ln m/d ln V is −0.04. The net moment changes by −0.004 and +0.003 μB per formula unit.", "The remaining notes are on the crystal's structure and ground state.", "The crystal lies 32 meV per atom above another structure of this formula, one from Alexandria in space group I4/mmm."]}, "run_times": {"this_property": ["r²SCAN relaxation in a fixed cell, 8 runs (3 atoms, 5,184 k-points, spin-polarised): from 18 s (1 step) to 30 s (3 steps) on 16 vCPUs (AMD EPYC), summing to 3.0 min."]}}